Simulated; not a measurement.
{"property": "how strain changes a point defect's energies", "host": "rock-salt ZrN", "formula": "ZrN", "defect": "a vacancy of N", "symbol": "v_N", "method": "Plane-wave PAW DFT, in a supercell of 128 sites with 6×6×6 k-points, Methfessel–Paxton smearing of 0.2 eV and the defect's own symmetry, at 0 K and without vibrations, dispersion or spin–orbit coupling. It started on that site and was rattled and relaxed, and no other site was searched. PBEsol relaxed the atoms to 0.005 eV/Å without strain, and to 0.01 at each strain of the series. r²SCAN and RPBE each moved the atoms again, without strain. Each method has its own lattice and elastic constants, and its cutoff's middle is 510 eV in PBEsol, 570 eV in r²SCAN and 510 eV in RPBE. Each relaxed cell was searched for lower electronic states of that symmetry. A strained one starts from the unstrained structure and magnetic order, so another form may come lower under strain. Dipoles come from the stress less the perfect supercell's, averaged over the defect's own symmetry.", "known_error": "On about 4×4×4 k-points the main method (PBEsol, or RPBE in Fe, Co and Ni) missed 63 measured volumes of solutes and vacancies in elemental metals by just over 25% of their mean size on average, with every clear sign right, which narrowly fails a mark that was set beforehand. It was worst in iron and for both vacancies that were checked, whose contractions came out about twice the measured ones. No compound was checked. The series' departures from straight lines depend on the k-mesh, and are unsure.", "definitions": "Strain and stress are positive in tension. The conventional cell's a lies along x and its b in the plane of x and y, and tensors are listed as xx, yy, zz, yz, xz and xy. The elastic dipole is minus the formation energy's slope in the strain, with the atoms' chemical potentials fixed. The relaxation volume is that energy's slope in the pressure, where 1 Å³ is 6.24 meV/GPa. It's the crystal's change of volume at a fixed number of sites. An atom's listed neighbours are only its nearest, and may leave out bonds that are over about a tenth longer. So these volumes and the series leave out the new site that a vacancy's atom may take elsewhere, which its formation volume and enthalpy would include. Under biaxial strain the crystal is a film on the named plane with a free face, and under uniaxial stress a bar along the named direction with free sides, both by linear elasticity.", "notes": [], "host_crystal": {"space_group": "Fm-3m", "a_b_c_Å": {"PBEsol": [4.552, 4.552, 4.552], "r²SCAN": [4.586, 4.586, 4.586], "RPBE": [4.619, 4.619, 4.619]}, "volume_per_atom_Å3": {"PBEsol": 11.79, "r²SCAN": 12.06, "RPBE": 12.32}, "bulk_modulus_GPa": {"PBEsol": 269, "r²SCAN": 262, "RPBE": 237}, "elastic_constants_in_PBEsol_GPa": {"C11": 582, "C12": 112, "C44": 124}}, "structure_in_PBEsol": {"point_group_within_0.04_Å": "m-3m", "in_words": "A site of N, which in the perfect crystal has 6 neighbours at a mean 2.28 Å, is empty, with 6 Zr at 2.33 Å from its middle.", "nearest_atoms_Å": ["Zr 0.00 0.00 -2.33", "Zr 0.00 2.33 0.00", "Zr 0.00 -2.33 0.00", "Zr 0.00 0.00 2.33", "Zr 2.33 0.00 0.00", "Zr -2.33 0.00 0.00"]}, "elastic_dipole_eV": {"PBEsol": [0.5, 0.5, 0.5, 0.0, 0.0, 0.0], "r²SCAN": [0.4, 0.4, 0.4, 0.0, 0.0, 0.0], "RPBE": [0.5, 0.5, 0.5, 0.0, 0.0, 0.0]}, "relaxation_volume_Å3": {"PBEsol": 0.3, "r²SCAN": 0.3, "RPBE": 0.3}, "slopes_of_the_formation_energy": {"meV_per_%_of_biaxial_strain": {"(0 0 1)": {"PBEsol": -7, "r²SCAN": -7, "RPBE": -8}}, "meV_per_%_of_strain_under_uniaxial_stress": {"[1 0 0]": {"PBEsol": -3, "r²SCAN": -3, "RPBE": -3}}}, "agreement_of_the_methods": "Each of the defect's volumes and slopes has 3 methods. All are close to zero in every method.", "series_in_PBEsol": {"hydrostatic_pressure": {"volume_change_%": [-1.5, 0.0, 1.5], "pressure_GPa": [4.17, 0.0, -3.89], "defect": {"change_in_formation_energy_meV": [3, 0, -10], "mean_distance_from_an_empty_site_of_N_to_its_neighbours_Å": [2.318, 2.335, 2.352]}}, "biaxial_strain_on_(0 0 1)": {"strain_%": [-2.0, -1.0, 0.0, 1.0, 2.0], "stress_GPa": [-14.84, -6.95, 0.0, 6.1, 11.43], "volume_change_per_unit_strain": 1.61, "defect": {"change_in_formation_energy_meV": [-47, -8, 0, -21, -62], "mean_distance_from_an_empty_site_of_N_to_its_neighbours_Å": [2.297, 2.316, 2.335, 2.353, 2.372]}}, "uniaxial_stress_along_[1 0 0]": {"strain_%": [-1.0, 0.0, 1.0], "stress_GPa": [-5.77, 0.0, 5.15], "volume_change_per_unit_strain": 0.68, "defect": {"change_in_formation_energy_meV": [-5, 0, -11], "mean_distance_from_an_empty_site_of_N_to_its_neighbours_Å": [2.327, 2.335, 2.342]}}}, "run_times": ["PBEsol relaxation, in the DFT code (127 atoms): 90 s on 32 vCPUs (AMD EPYC).", "PBEsol relaxation and search for lower states of the perfect supercell, in the DFT code (128 atoms): 114 s on 32 vCPUs (Intel Xeon).", "PBEsol relaxation and search for lower states, in the DFT code (127 atoms): 806 s on 32 vCPUs (AMD EPYC).", "PBEsol relaxations and searches for lower states under strain of the perfect supercell, in the DFT code, 3 runs (128 atoms): 236 to 870 s each on 32 vCPUs (AMD EPYC, Intel Xeon).", "PBEsol relaxations and searches for lower states under strain, in the DFT code, 3 runs (127 atoms): 854 to 1,055 s each on 32 vCPUs (AMD EPYC, Intel Xeon).", "r²SCAN relaxation and search for lower states of the perfect supercell, in the DFT code (128 atoms): 167 s on 32 vCPUs (Intel Xeon).", "r²SCAN relaxation and search for lower states, in the DFT code (127 atoms): 376 s on 32 vCPUs (AMD EPYC).", "RPBE relaxation and search for lower states of the perfect supercell, in the DFT code (128 atoms): 165 s on 32 vCPUs (Intel Xeon).", "RPBE relaxation and search for lower states, in the DFT code (127 atoms): 257 s on 32 vCPUs (AMD EPYC)."]}